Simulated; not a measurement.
{"formula": "Ca4Ag2Zn", "space_group": "R-3m", "property": "Bader charges", "method": {"name": "r²SCAN, with Bader's analysis of the density", "program": "our DFT code", "known_error": "In our tests on over 100 crystals, our DFT code's and VASP's mean charges of an element differed by 0.01 e in the median, and by about 0.3 e at most, in perchlorates, where our DFT code's match a calculation with all the electrons."}, "notes": ["A Bader charge is not an oxidation state: in a salt it's usually smaller, and in an alloy it also counts how the atoms share the space.", "Our own script averages the atoms' charges, and gives any maximum of the density on a bond between two like atoms of a non-metal or metalloid to those atoms.", "Electrons between the atoms, as in an electride, count as an atom's unless the density has a maximum there."], "structure": {"cell": {"a": 5.213, "c": 25.081}, "sites": [["Ca", "6c", 0, 0, 0.1248], ["Ca", "6c", 0, 0, 0.3753], ["Ag", "6c", 0, 0, 0.2521], ["Zn", "3a", 0, 0, 0]], "relaxed_in": "r²SCAN", "starting_structure": "a calculated one from the Alexandria database"}, "values": {"mean_charges_e": {"Ca": 1.28, "Ag": -1.91, "Zn": -1.29}, "mean_basin_volumes_Å3": {"Ca": 17.3, "Ag": 47.5, "Zn": 32.6}}, "ground_state": {"method": "r²SCAN", "program": "our DFT code", "energy_above_hull_meV_per_atom": 69, "magnetic_order": "none"}, "run_times": {"this_property": ["Our DFT code, r²SCAN single point with Bader charges (7 atoms, 500 k-points): 21 s on 4 vCPUs (AMD EPYC)."]}}